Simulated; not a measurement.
{"formula": "Sc5C", "space_group": "R-3m", "property": "phonon-limited electrical resistivity", "method": {"name": "An attempt at harmonic phonons and their coupling to each spin's electrons by linear response in PBEsol, without spin–orbit coupling", "program": "dft", "known_error": "It leaves out magnons and disorder of the spins, and in our tests it gave 0.24 to 0.79 times the measured resistivities of seven magnets that are ordered at 300 K, and Fe's current a polarisation of 21%, against 77% measured in a film (arXiv:2412.20531)."}, "notes": ["It's in PBEsol since we don't run r²SCAN's linear response on magnets.", "The remaining notes are on the crystal's structure and ground state.", "r²SCAN can give a metal moments that are too large, or that the real one lacks, and can choose the wrong order."], "caution": "The crystal's structure or ground state is in some doubt; see the notes after the results.", "structure": {"cell": {"a": 3.326, "c": 40.743}, "sites": [["Sc", "3a", 0, 0, 0], ["Sc", "6c", 0, 0, 0.1967], ["Sc", "6c", 0, 0, 0.3985], ["C", "3b", 0, 0, 0.5]], "relaxed_in": "r²SCAN", "starting_structure": "a calculated one, made by putting other elements into a structure from the Materials Project or the Crystallography Open Database and relaxing it with the learned potential PET-OMat"}, "values": {"resistivity_300K_microohm_cm": null}, "ground_state": {"method": "r²SCAN", "program": "dft", "energy_above_hull_meV_per_atom": 38, "magnetic_order": "ferromagnetic", "kind_of_order_is_decided_in_this_method": false}, "notes_on_the_results": {"notes": ["No value is given. PBEsol loses its moments, so the response would be of another state than the ground state's. Either state may be the real one.", "The remaining notes are on the crystal's structure and ground state.", "The magnetic order is undecided, since the lowest states are too close to rank with confidence."]}, "run_times": {"this_property": ["PBEsol single point (6 atoms, 100 k-points, spin-polarised): 7 s on 4 vCPUs (Intel Xeon Platinum 8488C).", "PBEsol relaxation (6 atoms, 361 k-points, 6 steps): 13 s on 4 vCPUs (Intel Xeon).", "PBEsol single point, 2 runs (6 atoms, 675 k-points): 11 s and 14 s (spin-polarised) on 4 vCPUs (AMD EPYC).", "Together these used 3.0 vCPU-minutes."]}}